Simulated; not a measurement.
{"formula": "Ni2CuIn", "space_group": "I4/mmm", "property": "Bader charges", "method": {"name": "r²SCAN, with Bader's analysis of the density", "program": "our DFT code", "known_error": "In our tests on over 100 crystals, our DFT code's and VASP's mean charges of an element differed by 0.01 e in the median, and by about 0.3 e at most, in perchlorates, where our DFT code's match a calculation with all the electrons."}, "notes": ["A Bader charge is not an oxidation state: in a salt it's usually smaller, and in an alloy it also counts how the atoms share the space.", "Our own script averages the atoms' charges, and gives any maximum of the density on a bond between two like atoms of a non-metal or metalloid to those atoms.", "Electrons between the atoms, as in an electride, count as an atom's unless the density has a maximum there."], "caution": "The crystal's structure or ground state is in some doubt; see the notes after the results.", "values": {"mean_charges_e": {"Ni": -0.21, "Cu": -0.05, "In": 0.47}, "mean_basin_volumes_Å3": {"Ni": 12.4, "Cu": 12.0, "In": 14.7}}, "structure": {"cell": {"a": 3.874, "c": 6.878}, "sites": [["Ni", "4d", 0, 0.5, 0.25], ["Cu", "2a", 0, 0, 0], ["In", "2b", 0, 0, 0.5]], "relaxed_in": "r²SCAN", "starting_structure": "a calculated one from the Alexandria database"}, "ground_state": {"method": "r²SCAN", "program": "our DFT code", "energy_above_hull_meV_per_atom": 46, "magnetic_order": "none"}, "notes_on_the_results": {"notes": ["The remaining notes are on the crystal's structure and ground state.", "Learned potentials relaxed some other structures of this formula and put them higher, and DFT didn't calculate them, so one may still be lower."]}, "run_times": {"this_property": ["Our DFT code, r²SCAN single point with Bader charges (4 atoms, 4,500 k-points): 26 s on 4 vCPUs (AMD EPYC)."]}}